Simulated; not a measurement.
{"property": "formation energy and charge levels of a defect in a 2D semiconductor or insulator", "host": "monolayer MoSe₂ (2H)", "formula": "MoSe2", "defect": "P on a site of Se beside a vacancy on a site of Se in the same plane of atoms", "symbol": "P_Se–v_Se", "series": ["Atoms on a site of Se, beside a vacancy on a site of Se in the same plane of atoms, in monolayer MoSe₂, with what is put in changing", "Monolayers with P on the site of an anion beside a vacancy on the site of an anion in the same plane of atoms, with the host changing"], "method": "Plane-wave PAW DFT in our DFT code, on a free-standing monolayer that repeats only in its plane, with no symmetry and no vibrations. r²SCAN+rVV10 made 79 rough relaxations in a cell of 48 sites at one k-point, from different sites, remade bonds, random moves and net spins, and from the lowest neutral shapes among 120 relaxations in a learned potential. The search had no starts from the learned potential PET-MAD. In 3,051 other cases its starts gave a neutral form over 0.1 eV (4% of a typical gap) below the other first starts' in 1.0%, and such a form of another defect in 2.4%. That test covered only neutral states. r²SCAN+rVV10 relaxed the lowest few at each charge in the main cell of 108 sites at Γ, and HSE06, which has no dispersion here, relaxed the lowest few of those, and each charge's shape at the next. r²SCAN+rVV10 also tried HSE06's lowest. rev-vdW-DF2 relaxed only r²SCAN+rVV10's lowest, or failing that HSE06's. Each of these three functionals has its own lattice, which is held. Forces were brought under 0.025 eV/Å. The charges from −2 to +2 were tried. The screened hybrid is a single point on HSE06's structure. It is r²SCAN with a share of exact exchange that follows the sheet's calculated screening, from 6% at short range to 100% at long range. Spin–orbit coupling is only in the values that name it, which are single points with any moment along the normal. Each listed charge's lowest state in the main cell was tested by our DFT code's search for lower electronic states. A charged cell is corrected to a lone defect by our own form of the dielectric-slab correction (after Komsa and others, Phys. Rev. X 4, 031044), with r²SCAN+rVV10's static polarisabilities and the far atoms' potentials.", "lab_check_and_known_error": "This kind missed its lab check for levels, sites and ionisation energies, and passed it for the type of doping. The levels were measured by tunnelling in Mo and W dichalcogenides on substrates, while these sheets are free, and are themselves uncertain by 0.1 to 0.35 eV. With spin–orbit shifts added, HSE06's one-electron levels missed 21 measured depths by 0.30 eV on average (14% of the gap, against a mark of 10%), mostly by being shallower, and ordered 87% of clearly different pairs rightly. Its charge transition levels missed 12 by 0.29 eV (15%), the screened hybrid's by 0.27 (14%), and both ordered only 55% rightly. HSE06 had the measured type of doping in 24 of 26 cases, and the site, shape or spin in 10 of 14, some of them measured on thicker crystals, and two hosts' ionisation energies missed by 3% on average. Before doubtful measurements were set aside those were 25 of 29, 10 of 15 and, for three hosts, 6%. No formation energy was checked against a measurement. In r²SCAN+rVV10, and mostly in Mo and W dichalcogenides, a cell about twice as large moved formation energies and levels by 0.02 eV on average (under 1% of the mean energy or gap), though a shallow carrier's can move by 0.2. In that functional VASP repeated 49 formation energies to 0.02 eV on average (0.7% of their mean size), and 99 levels to under 0.01 eV (0.3% of the gap). In 59 cases from across this kind, a search with three times the starts found an HSE06 state that was over 0.1 eV lower (4% of a typical gap) at 10 of 195 charges, by up to 0.85 eV, though at none in a Mo or W dichalcogenide.", "definitions": "A defect counts as named while its guests stay near their sites and no other atom leaves its own by most of a bond. Other defects of the same atoms, such as swaps, weren't searched in full. Charge transition levels are thermodynamic, between the lowest shapes and spins found at each charge, and include the weakly screened energy of charging a sheet in vacuum. Of the band gaps, only the screened hybrid's and G₀W₀'s have that energy too, so a level just beyond another method's edge (a negative depth) can be inside a free sheet's gap. The screened hybrid's depths can be a few tenths of an eV too large, as its gap is mostly wider than G₀W₀'s and lacks spin–orbit coupling. A substrate or a dielectric would narrow the gap, and make donors and acceptors shallower. A carrier spreads over the cell if its mean weight on the outer half of the atoms is over 60% of that on all. A charge that is only such a carrier isn't counted, and a method that doesn't hold a charge has no value for its levels. A defect that is positive at mid-gap acts as a donor, and one that is negative as an acceptor, while a neutral one may still be a deep trap. There two charges are given where a level lies within 0.1 eV, and a neutral defect's spread carrier counts as given up. The screening length is 2π times the in-plane polarisability. One-electron levels are Kohn–Sham eigenvalues above that method's valence band, aligned by the far atoms with no charge correction. They're among the ten bands on either side of the last filled one, less those that spread over the cell. Without spin or spin–orbit coupling each holds two electrons. HSE06's solid reservoirs have r²SCAN+rVV10's cells, which are scaled to its own minimum unless they hold layers, chains or molecules. In a limit that is rich in one of the host's elements, the monolayer sets the other's, and no further compound is considered. A method in which the monolayer is unstable against its elements has no such limits. Heights count from the bent sheet, and nearest atoms are in Å from the defect's middle, with z along the normal. Moments are Hirshfeld's. A small v is a vacancy.", "notes": ["P_Se–v_Se(-2) has opposed moments in HSE06, which favours them, so it may be a broken-symmetry stand-in for the true spin state. Its largest moment is 0.7 μB there, and 0.6 in r²SCAN+rVV10.", "In r²SCAN+rVV10 the level to the charge +2 lies well inside the valence band, and isn't listed.", "In the screened hybrid the charge +1 is stable over less than 0.15 eV, which is within the method's error."], "host_values": {"lattice_constants_Å": {"HSE06": [3.281], "r²SCAN+rVV10": [3.304], "rev-vdW-DF2": [3.304]}, "bonds_in_HSE06_Å": {"Mo–Se": [2.51]}, "band_gap_eV": {"HSE06": 1.98, "screened hybrid": 2.44, "r²SCAN+rVV10": 1.57, "rev-vdW-DF2": 1.49, "r²SCAN+rVV10 with spin–orbit coupling": 1.46, "G₀W₀ from r²SCAN, on HSE06's structure": 2.18}, "valence_band_from_the_vacuum_eV": {"HSE06": -5.72, "screened hybrid": -5.99, "r²SCAN+rVV10": -5.58, "rev-vdW-DF2": -5.53, "r²SCAN+rVV10 with spin–orbit coupling": -5.48}, "static_screening_length_in_r²SCAN+rVV10_Å": 49.5, "carriers_trapped_by_the_perfect_sheet": {"about": "In the same cells and methods, the sheet with no defect was searched for a pair of holes or of electrons that traps itself, from joined atoms and broken bonds, and in HSE06 for a single carrier, from a few distortions. A positive depth means that they are lower trapped than in the band, and a negative one that the state is metastable. No barrier to trapping was calculated, and none of this was checked against a measurement.", "states": [{"carriers": "an electron", "structure_in_HSE06": "No bond is made or broken. The largest moment is 0.53 μB, on Mo.", "transition": "(0/-1)", "below_the_conduction_band_eV": {"HSE06": -0.29, "screened hybrid": -0.07}}]}, "formation_energy_eV_per_formula_unit": {"HSE06": -2.31, "r²SCAN+rVV10": -2.05, "rev-vdW-DF2": -1.85}}, "formation_energy_when_neutral_eV": {"from black P and solid Se (P3_121)": {"HSE06": 4.33, "r²SCAN+rVV10": 4.29, "rev-vdW-DF2": 3.99}, "on the two limits": "They are lower bounds, since a guest's own compounds with the host's elements may form first, which can raise them by several eV.", "Mo-rich, with P from black P": {"HSE06": 2.02, "r²SCAN+rVV10": 2.25, "rev-vdW-DF2": 2.14}, "Se-rich, with P from black P": {"HSE06": 4.33, "r²SCAN+rVV10": 4.29, "rev-vdW-DF2": 3.99}}, "energy_to_part_it_into_its_two_neutral_defects_eV": {"HSE06": 0.09, "r²SCAN+rVV10": 0.09, "rev-vdW-DF2": 0.1}, "charge_with_the_Fermi_level_at_mid_gap": {"HSE06": "-1", "screened hybrid": "-1", "r²SCAN+rVV10": "-1", "rev-vdW-DF2": "-1"}, "charges_stable_within_the_gap": {"HSE06": [0, -1], "screened hybrid": [1, 0, -1]}, "charge_transition_levels": [{"transition": "(+1/0)", "from_the_vacuum_eV": {"HSE06": -5.93, "screened hybrid": -5.93, "r²SCAN+rVV10": -5.86, "rev-vdW-DF2": -5.81, "r²SCAN+rVV10 with spin–orbit coupling": -5.82}, "above_the_valence_band_eV": {"HSE06": -0.21, "screened hybrid": 0.06, "r²SCAN+rVV10": -0.28, "rev-vdW-DF2": -0.28, "r²SCAN+rVV10 with spin–orbit coupling": -0.34}, "below_the_conduction_band_eV": {"HSE06": 2.19, "screened hybrid": 2.38, "r²SCAN+rVV10": 1.85, "rev-vdW-DF2": 1.77, "r²SCAN+rVV10 with spin–orbit coupling": 1.81}}, {"transition": "(0/-1)", "from_the_vacuum_eV": {"HSE06": -4.99, "screened hybrid": -4.99, "r²SCAN+rVV10": -4.98, "rev-vdW-DF2": -5.02, "r²SCAN+rVV10 with spin–orbit coupling": -4.98}, "above_the_valence_band_eV": {"HSE06": 0.73, "screened hybrid": 0.99, "r²SCAN+rVV10": 0.6, "rev-vdW-DF2": 0.52, "r²SCAN+rVV10 with spin–orbit coupling": 0.5}, "below_the_conduction_band_eV": {"HSE06": 1.25, "screened hybrid": 1.44, "r²SCAN+rVV10": 0.97, "rev-vdW-DF2": 0.98, "r²SCAN+rVV10 with spin–orbit coupling": 0.96}}, {"transition": "(-1/-2)", "from_the_vacuum_eV": {"HSE06": -3.48, "screened hybrid": -3.44, "r²SCAN+rVV10": -3.45, "rev-vdW-DF2": -3.37, "r²SCAN+rVV10 with spin–orbit coupling": -3.45}, "above_the_valence_band_eV": {"HSE06": 2.24, "screened hybrid": 2.54, "r²SCAN+rVV10": 2.13, "rev-vdW-DF2": 2.16, "r²SCAN+rVV10 with spin–orbit coupling": 2.03}, "below_the_conduction_band_eV": {"HSE06": -0.27, "screened hybrid": -0.11, "r²SCAN+rVV10": -0.56, "rev-vdW-DF2": -0.67, "r²SCAN+rVV10 with spin–orbit coupling": -0.57}, "notes_on_the_results": {"caution": ["In HSE06 and the screened hybrid the perfect sheet's own level for trapped electrons is deeper than this one or within 0.2 eV of it, so in this step the defect holds them little better, if at all."]}}], "agreement_of_the_methods": "HSE06, r²SCAN+rVV10 and rev-vdW-DF2 agree on the sign of the formation energy from the elements, and span 0.34 eV, or 8% of the largest. HSE06, screened hybrid, r²SCAN+rVV10 and rev-vdW-DF2 agree on its charge at mid-gap. From the vacuum, the 4 functionals' (+1/0) levels span 0.12 eV, or 6% of HSE06's gap. From the vacuum, the 4 functionals' (0/-1) levels span 0.04 eV, or 2% of HSE06's gap. From the vacuum, the 4 functionals' (-1/-2) levels span 0.11 eV, or 6% of HSE06's gap.", "states": [{"charge": 1, "method": "HSE06", "net_spin_μB": 0, "structure": "One P lies 0.32 Å inwards and 0.12 Å sideways from a site of Se, with 3 Mo at 2.32, 2.34 and 2.36 Å. A site of Se is empty, and around it Mo–Mo is 3.06, 3.09 and 3.15 Å, against 3.28 Å in the perfect sheet. The two sites are 3.28 Å apart, in one plane of atoms.", "Bader_charges_e": ["P -0.46"], "one_electron_levels_in_the_gap_eV": {"HSE06": ["0.36: empty, 54% on Mo, 26% on Se, 19% on P", "1.49: empty, 72% on Mo, 27% on Se", "1.64: empty, 71% on Mo, 25% on Se"], "r²SCAN+rVV10 with spin–orbit coupling": ["0.06 (×2): empty", "1.02 (×2): empty", "1.15 (×2): empty"]}, "charge_correction_eV": 0.71, "nearest_atoms": ["P 0.79 -1.37 1.27", "Mo -0.79 -0.36 -0.11", "Mo 2.46 -0.49 -0.12", "Mo 0.89 -3.36 0.00", "Mo 0.77 2.27 -0.16", "Mo -2.37 2.29 -0.15", "Se 0.82 -1.47 -1.74", "Se 2.36 1.36 1.57", "Se 0.80 4.11 1.55", "Se -3.96 1.39 1.58", "Se -2.37 -1.39 1.58", "Se -2.38 4.12 1.56", "Se 4.08 -1.45 1.59", "Se -0.79 -4.27 1.65", "Se 2.52 -4.31 1.64", "Se -0.80 1.39 -1.86"]}, {"charge": 0, "method": "HSE06", "net_spin_μB": 1, "structure": "One P lies 0.25 Å inwards and 0.12 Å sideways from a site of Se, with 3 Mo at 2.35, 2.37 and 2.40 Å. A site of Se is empty, and around it Mo–Mo is 3.10 and 3.12 (×2) Å, against 3.28 Å in the perfect sheet. The two sites are 3.28 Å apart, in one plane of atoms.", "largest_moments_μB": ["P 0.31", "Mo 0.21", "Mo 0.18", "Mo 0.08", "Mo 0.05"], "Bader_charges_e": ["P -0.48"], "one_electron_levels_in_the_gap_eV": {"HSE06": ["1.54: up, empty, 73% on Mo, 26% on Se", "1.69: up, empty, 71% on Mo, 27% on Se", "0.68: down, empty, 50% on Mo, 25% on Se, 24% on P", "1.69: down, empty, 72% on Mo, 27% on Se", "1.77: down, empty, 69% on Mo, 26% on Se, 5% on P"], "r²SCAN+rVV10 with spin–orbit coupling": ["0.26: empty", "1.03: empty", "1.16 (×2): empty", "1.23: empty"]}, "nearest_atoms": ["P 0.79 -1.37 1.32", "Mo -0.78 -0.41 -0.15", "Mo 2.45 -0.50 -0.13", "Mo 0.86 -3.34 -0.05", "Mo 0.77 2.27 -0.16", "Mo -2.36 2.28 -0.15", "Se 0.82 -1.48 -1.78", "Se 2.35 1.35 1.56", "Se -2.35 -1.38 1.56", "Se -3.95 1.37 1.57", "Se 0.79 4.11 1.56", "Se -2.37 4.11 1.56", "Se 4.06 -1.45 1.58", "Se -0.78 -4.27 1.63", "Se 2.49 -4.28 1.62", "Se -0.79 1.39 -1.86"]}, {"charge": -1, "method": "HSE06", "net_spin_μB": 0, "structure": "One P lies 0.14 Å inwards and 0.11 Å sideways from a site of Se, with 3 Mo at 2.41 (×2) and 2.45 Å. A site of Se is empty, and around it Mo–Mo is 3.09, 3.13 and 3.16 Å, against 3.28 Å in the perfect sheet. The two sites are 3.28 Å apart, in one plane of atoms.", "Bader_charges_e": ["P -0.53"], "one_electron_levels_in_the_gap_eV": {"HSE06": ["0.18: filled, 59% on Mo, 25% on Se, 17% on P", "1.77: empty, 73% on Mo, 25% on Se", "1.80: empty, 70% on Mo, 27% on Se"], "r²SCAN+rVV10 with spin–orbit coupling": ["0.14 (×2): filled", "1.24 (×2): empty", "1.29 (×2): empty"]}, "charge_correction_eV": 0.73, "nearest_atoms": ["P -0.79 -1.37 1.42", "Mo 0.76 -0.46 -0.18", "Mo -2.42 -0.51 -0.13", "Mo -0.84 -3.31 -0.08", "Mo 2.33 2.28 -0.14", "Mo -0.76 2.28 -0.15", "Se -2.34 1.34 1.55", "Se 2.33 -1.37 1.55", "Se 3.94 1.37 1.57", "Se -0.79 4.10 1.56", "Se 2.37 4.11 1.57", "Se -4.04 -1.44 1.57", "Se -2.45 -4.25 1.60", "Se 0.77 -4.25 1.61", "Se -0.82 -1.47 -1.81", "Se 0.79 1.38 -1.86"]}, {"charge": -2, "method": "HSE06", "net_spin_μB": 1, "structure": "One P lies 0.13 Å inwards and 0.12 Å sideways from a site of Se, with 3 Mo at 2.41 (×2) and 2.46 Å. A site of Se is empty, and around it Mo–Mo is 3.15, 3.18 and 3.26 Å, against 3.28 Å in the perfect sheet. The two sites are 3.28 Å apart, in one plane of atoms.", "largest_moments_μB": ["Mo 0.71", "Mo 0.71", "Mo -0.31", "Mo -0.16"], "Bader_charges_e": ["P -0.56"], "one_electron_levels_in_the_gap_eV": {"HSE06": ["0.22: up, filled, 57% on Mo, 26% on Se, 18% on P", "0.80: up, filled, 72% on Mo, 27% on Se", "0.01: down, filled, 61% on Mo, 25% on Se, 13% on P", "0.15: down, filled, 74% on Mo, 25% on Se", "0.46: down, filled, 62% on Mo, 24% on Se, 13% on P"], "r²SCAN+rVV10 with spin–orbit coupling": ["0.03: filled", "0.13: filled", "0.22: filled", "0.38: filled", "0.92: filled"]}, "charge_correction_eV": 2.93, "nearest_atoms": ["P -0.80 -1.37 1.43", "Mo -2.44 -0.52 -0.13", "Mo 0.76 -0.45 -0.18", "Mo -0.84 -3.31 -0.08", "Mo 2.43 2.26 -0.19", "Mo -0.84 2.26 -0.19", "Se -2.36 1.32 1.55", "Se 2.34 -1.36 1.55", "Se -0.80 4.09 1.54", "Se 2.39 4.09 1.54", "Se 3.97 1.36 1.57", "Se -4.05 -1.45 1.57", "Se 0.77 -4.24 1.61", "Se -2.45 -4.25 1.61", "Se -0.83 -1.47 -1.81", "Se 0.79 1.40 -1.85"]}], "lowest_neutral_shapes_of_the_search": [{"method": "r²SCAN+rVV10, roughly, in the small cell", "above_the_lowest_eV": 0.0, "net_spin_μB": 1, "structure": "One P lies 0.24 Å inwards and 0.11 Å sideways from a site of Se, with 3 Mo at 2.38 (×2) and 2.42 Å. A site of Se is empty, and around it Mo–Mo is 3.12 and 3.16 (×2) Å, against 3.30 Å in the perfect sheet. The two sites are 3.30 Å apart, in one plane of atoms."}, {"method": "r²SCAN+rVV10, roughly, in the small cell", "above_the_lowest_eV": 1.19, "net_spin_μB": 1, "structure": "One Se lies 0.19 Å beyond the sheet's outer plane of atoms, with 3 Mo at 2.43, 2.72 and 2.74 Å and 1 P at 2.49 Å. One P lies 0.17 Å sideways from a site of Se, with 3 Mo at 2.42 and 2.51 (×2) Å and 1 Se at 2.49 Å. A site of Se is empty, and around it Mo–Mo is 3.16, 3.28 and 3.34 Å, against 3.30 Å in the perfect sheet. A site of Se is empty, and around it Mo–Mo is 3.18, 3.28 and 3.36 Å, against 3.30 Å in the perfect sheet."}, {"method": "r²SCAN+rVV10, roughly, in the small cell", "above_the_lowest_eV": 1.97, "net_spin_μB": 1, "structure": "One Mo lies 1.31 Å sideways from a site of Mo, with 1 P at 2.44 Å, 6 Se at 2.51, 2.54 (×2), 2.57, 2.75 and 2.80 Å and 3 Mo at 2.53, 2.57 and 3.59 Å. One Se lies 0.22 Å along the normal and 1.25 Å sideways from a site of Mo, with 3 Mo at 2.37, 2.39 and 2.57 Å. One P lies 0.26 Å sideways from a site of Se, with 3 Mo at 2.44 (×2) and 2.50 Å. A site of Se is empty, and around it Mo–Mo is 3.45 Å, against 3.30 Å in the perfect sheet. A site of Se is empty, and around it Mo–Mo is 3.45 Å, against 3.30 Å in the perfect sheet."}], "run_times": ["r²SCAN+rVV10 single point in our DFT code (48 atoms): 16 s on 4 vCPUs (AMD EPYC).", "r²SCAN+rVV10 rough relaxations of the search, up to eight in turn, in our DFT code, 21 runs (47 atoms): 68 to 2,760 s each on 4 vCPUs (AMD EPYC, AMD EPYC 9755, Intel Xeon).", "relaxations with a learned potential, and not DFT (47 atoms): 8 s on one shared H100.", "r²SCAN+rVV10 single point in our DFT code, 6 runs (107 to 108 atoms): 37 to 177 s each on 16 vCPUs (AMD EPYC, AMD EPYC 9755).", "r²SCAN+rVV10 relaxation in our DFT code, 11 runs (107 atoms): 133 to 350 s each on 16 vCPUs (AMD EPYC 9755, Intel Xeon 6975P-C).", "HSE06 single point in our DFT code (108 atoms): 18 s on one H200.", "HSE06 relaxation in our DFT code, 4 runs (107 atoms): 13 to 45 s each on one H100.", "HSE06 search for a lower electronic state in our DFT code, 4 runs (107 atoms): 48 to 148 s each on one H100.", "r²SCAN+rVV10 search for a lower electronic state in our DFT code, 4 runs (107 atoms): 497 to 823 s each on 16 vCPUs (AMD EPYC, AMD EPYC 9755).", "screened hybrid single point in our DFT code (108 atoms): 23 s on one H200.", "screened hybrid single point with a search for a lower electronic state in our DFT code, 4 runs (107 atoms): 43 to 116 s each on one H100.", "rev-vdW-DF2 single point in our DFT code (108 atoms): 30 s on 16 vCPUs (AMD EPYC).", "rev-vdW-DF2 relaxation with a search for a lower electronic state in our DFT code, 4 runs (107 atoms): 99 to 387 s each on 16 vCPUs (AMD EPYC 9755, Intel Xeon 6975P-C).", "r²SCAN+rVV10 spin–orbit single point in our DFT code (108 atoms): 14 s on one H200.", "r²SCAN+rVV10 spin–orbit single point with a search for a lower electronic state in our DFT code, 4 runs (107 atoms): 20 to 53 s each on one H100."]}